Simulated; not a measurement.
{"material": "amorphous SiO₂/largely crystalline HfO₂ with an oxide layer of 75% W and 25% Rb", "family": "dipole layers between amorphous silica and largely crystalline hafnia", "design": {"dopant": "W", "codopant": "Rb", "share": 25}, "added_cations_1e14_per_cm2": {"Rb": 1.81, "W": 5.44}, "method": "Learned potentials made this structure. NEP89 quenched the two films, and PET-MAD relaxed them, and then, with every mass set to 25 u, melted the middle of the stack at 5000 K, held it at 3200 K for 4.5 ps, cooled it to 1400 K in 9 ps and then to 100 K, and relaxed it. r²SCAN at 500 eV (PAW, Γ point, dipole correction) then relaxed it for up to 12 steps, towards 0.12 eV/Å. Atoms tagged 0 stayed where the potentials put them, and those tagged 2 moved as one body. The undoped stacks' and crystalline oxides' values were calculated beforehand in the DFT code, with the same PAW files. A threshold shift is the vacuum step of a blank, which is the same stack with a layer of HfO₂, less this stack's.", "check_against_measurements": "This method missed its check: for six elements, differences between mean shifts were 0.32 V off, where 0.25 was allowed and predicting no change gives 0.44. That supports a large change's direction, and not its size. The other quantities are unchecked. No measured shift was compared for Rb. No measured shift was compared for W.", "limits": "There is no silicon channel, gate metal or fixed charge, and the layer was put at the interface by hand. The potentials have no explicit long-range electrostatics. PET-MAD's energies favour large dipoles more than r²SCAN's do, so it probably exaggerates differences between layers. The slab's free faces can set its gap. The melt's height is fixed by an assumed volume for each oxide, which the added thickness mostly repeats.", "note": "This is one small glass. Its step scatters from glass to glass by 0.6 to 1.2 V, depending on the layer, so only the mean of many is a prediction. A state's shares are as the DFT code divides it among the atoms, and another division would give other shares.", "zero_of_the_shifts": "The blank only adds HfO₂ to HfO₂, which should shift nothing, yet its vacuum step lies 0.26 ± 0.05 V from that of the stack with no layer, for an unknown cause. So the zero of these shifts is unsure by about that much, and those from the blank were mostly more negative than the measured ones.", "threshold_shift_of_all_cells_V": {"mean": -0.943, "standard_error": 0.091, "cells": 125, "mean_from_the_stack_with_no_layer": -0.665}, "r2SCAN": {"vacuum_step_hafnia_less_silica_eV": -0.121, "slab_gap_eV": 2.773, "highest_filled_state_shares": {"Si": 0.0, "O": 0.94, "Hf": 0.06, "Rb": 0.0, "W": 0.0}, "lowest_empty_state_shares": {"Si": 0.01, "O": 0.4, "Hf": 0.04, "Rb": 0.0, "W": 0.55}, "threshold_shift_V": -1.419, "largest_force_left_eV_per_angstrom": 1.396, "dopants": {"Rb": {"effective_coordination_number": 5.49, "oxygen_bond_angstrom": 2.934, "share_of_its_oxygens_on_Si": 0.17, "share_of_its_oxygens_on_Hf": 0.58}, "W": {"effective_coordination_number": 4.42, "oxygen_bond_angstrom": 1.84, "share_of_its_oxygens_on_Si": 0.04, "share_of_its_oxygens_on_Hf": 0.64}}, "Si_O_Si_bridges": 47, "oxygens_on_one_Si": 2, "O_O_bonds": 0}, "structure_from_the_learned_potentials": {"cell_angstrom": [10.5, 10.5, 31.0], "elements": "Si O Si O O O O Si Si Si O Si Si O O O O O Si O O O Si Si O O Si O O Si Si O Si O O O O O Si O O Si O O O O O Si Si O O O O Si Si O O O O O O Si Si O O O O Si O Si O O O Hf Hf O Hf Hf O Hf Hf O O O O O O O O O Hf Hf Hf O O O O O O O Hf Hf Hf Hf O O O O Hf O O O Hf O O Hf O O O O O Hf O O O O O Hf O O O O Hf O Hf Hf Hf Hf O O O O O Hf Rb O O O W O O W O O W O O O O O Rb W W W O O O O O O O", "tags": "111110010000110110011101010101100001001110000101001011000001110010111011222111211211211111222111121211121212111112122212112122121112111112111221111111111111111111111111111", "positions_angstrom": [[6.344, 6.858, 9.791], [9.987, 9.479, 12.578], [1.757, 4.484, 10.787], [3.471, 1.458, 12.328], [7.224, 0.338, 10.033], [4.228, 0.771, 6.206], [3.615, 0.023, 8.56], [10.062, 6.228, 10.288], [8.544, 1.323, 6.322], [1.654, 8.799, 6.826], [7.317, 7.693, 6.303], [6.32, 3.353, 6.358], [7.73, 4.545, 10.974], [7.242, 3.285, 10.1], [10.498, 6.438, 8.747], [6.765, 5.871, 11.011], [9.115, 4.939, 10.285], [3.289, 8.769, 6.657], [4.272, 9.977, 7.175], [6.549, 8.41, 10.018], [0.768, 1.041, 12.423], [8.008, 5.369, 15.5], [1.027, 1.058, 6.037], [5.85, 3.008, 9.366], [3.034, 5.487, 8.223], [4.962, 2.031, 10.289], [7.544, 6.204, 6.946], [9.343, 7.449, 11.069], [8.376, 9.32, 8.186], [4.995, 1.356, 11.776], [7.673, 2.507, 13.088], [3.107, 3.1, 7.332], [0.102, 6.146, 7.167], [7.594, 2.522, 5.773], [7.888, 10.376, 5.906], [8.675, 1.39, 12.409], [9.104, 5.886, 6.639], [1.35, 9.315, 8.368], [2.022, 1.672, 11.645], [9.729, 0.229, 10.235], [0.854, 5.769, 11.16], [2.081, 4.222, 7.867], [1.308, 1.248, 7.643], [0.946, 4.78, 6.86], [2.177, 1.953, 5.259], [1.675, 3.254, 11.797], [8.712, 1.345, 7.966], [6.648, 9.662, 10.992], [7.343, 9.203, 6.906], [6.665, 4.953, 6.365], [6.131, 2.015, 12.727], [1.139, 9.95, 5.779], [5.278, 10.245, 11.62], [4.0, 5.494, 9.488], [8.544, 0.18, 9.09], [5.803, 9.532, 7.298], [6.145, 2.661, 7.836], [0.892, 7.412, 6.518], [7.179, 6.339, 8.524], [7.899, 3.991, 12.452], [1.441, 3.848, 9.32], [9.864, 0.433, 11.878], [2.012, 0.276, 8.754], [4.918, 3.121, 5.521], [3.251, 5.117, 10.869], [10.025, 1.533, 5.677], [1.937, 0.995, 10.182], [8.931, 8.274, 12.427], [5.137, 4.427, 9.244], [3.613, 2.255, 6.032], [4.723, 6.905, 9.647], [7.536, 9.089, 12.204], [2.033, 9.581, 23.892], [9.039, 7.91, 25.022], [0.3, 5.473, 23.414], [9.329, 4.276, 20.013], [9.061, 2.523, 22.818], [4.081, 0.016, 20.77], [9.049, 4.484, 23.92], [3.51, 4.244, 20.024], [5.458, 7.507, 21.021], [7.29, 6.665, 25.15], [1.916, 9.176, 17.179], [7.247, 1.046, 22.626], [5.537, 1.518, 24.597], [4.436, 5.503, 17.439], [4.483, 7.182, 19.18], [1.96, 3.193, 20.67], [5.514, 1.602, 20.858], [9.82, 3.721, 17.234], [3.78, 0.182, 24.429], [7.281, 0.182, 24.441], [5.537, 7.918, 25.016], [5.58, 4.801, 19.874], [3.733, 1.092, 22.597], [9.026, 1.531, 20.936], [0.155, 9.68, 18.999], [3.792, 9.104, 25.732], [8.604, 9.412, 20.898], [9.04, 1.514, 24.613], [10.424, 10.494, 20.878], [2.927, 6.861, 17.791], [1.854, 0.306, 18.523], [3.8, 5.477, 23.413], [1.983, 0.227, 20.592], [2.039, 1.518, 24.594], [3.58, 5.992, 21.368], [2.028, 7.011, 23.216], [7.426, 3.813, 19.948], [1.847, 7.722, 19.244], [9.766, 7.246, 19.178], [3.674, 8.625, 21.463], [2.036, 2.656, 22.735], [5.55, 4.49, 23.909], [5.911, 9.468, 20.794], [0.279, 0.18, 24.44], [5.53, 7.01, 23.21], [3.789, 6.663, 25.153], [3.85, 0.0, 18.823], [0.285, 9.1, 25.741], [1.019, 6.83, 16.929], [8.0, 3.446, 16.491], [7.279, 9.103, 25.741], [7.284, 4.79, 18.039], [2.049, 4.488, 23.911], [0.29, 6.659, 25.159], [8.199, 1.292, 16.517], [7.305, 5.474, 23.412], [0.248, 3.537, 22.533], [0.657, 1.862, 18.737], [7.349, 2.136, 19.046], [5.538, 9.583, 23.88], [7.291, 0.507, 20.347], [0.35, 8.689, 21.67], [0.4, 3.775, 18.955], [9.126, 7.445, 21.133], [5.555, 2.471, 22.777], [2.036, 7.913, 25.021], [7.632, 9.958, 18.424], [6.862, 7.262, 19.433], [0.356, 1.065, 22.62], [9.042, 7.007, 23.214], [9.033, 9.577, 23.895], [1.951, 7.544, 21.222], [3.911, 7.693, 12.813], [6.23, 6.981, 14.133], [7.408, 9.167, 15.44], [8.874, 7.4, 13.768], [4.293, 2.283, 16.774], [7.342, 6.359, 21.566], [4.867, 0.468, 16.109], [3.411, 9.783, 16.073], [2.115, 5.055, 18.792], [2.913, 9.734, 14.428], [8.285, 10.067, 16.769], [0.318, 6.162, 21.483], [5.962, 2.907, 16.582], [7.292, 3.577, 22.109], [6.504, 7.059, 16.799], [10.084, 9.899, 16.655], [0.722, 2.292, 15.114], [5.984, 6.146, 18.271], [0.029, 8.102, 17.778], [7.578, 7.079, 15.189], [8.067, 2.77, 14.591], [2.589, 1.02, 16.7], [9.019, 7.76, 16.802], [3.897, 3.605, 22.227], [3.458, 3.242, 15.622], [3.858, 2.854, 18.443], [4.0, 8.084, 16.37]]}, "structure_after_r2SCAN": {"cell_angstrom": [10.5, 10.5, 31.0], "elements": "Si O Si O O O O Si Si Si O Si Si O O O O O Si O O O Si Si O O Si O O Si Si O Si O O O O O Si O O Si O O O O O Si Si O O O O Si Si O O O O O O Si Si O O O O Si O Si O O O Hf Hf O Hf Hf O Hf Hf O O O O O O O O O Hf Hf Hf O O O O O O O Hf Hf Hf Hf O O O O Hf O O O Hf O O Hf O O O O O Hf O O O O O Hf O O O O Hf O Hf Hf Hf Hf O O O O O Hf Rb O O O W O O W O O W O O O O O Rb W W W O O O O O O O", "tags": "111110010000110110011101010101100001001110000101001011000001110010111011222111211211211111222111121211121212111112122212112122121112111112111221111111111111111111111111111", "positions_angstrom": [[6.33, 6.835, 9.801], [9.894, 9.408, 12.622], [1.733, 4.429, 10.777], [3.446, 1.461, 12.321], [7.208, 0.329, 10.004], [4.228, 0.771, 6.206], [3.615, 0.023, 8.56], [10.056, 6.21, 10.293], [8.544, 1.323, 6.322], [1.654, 8.799, 6.826], [7.317, 7.693, 6.303], [6.32, 3.353, 6.358], [7.732, 4.521, 10.998], [7.23, 3.276, 10.107], [10.498, 6.438, 8.747], [6.773, 5.846, 11.018], [9.115, 4.912, 10.297], [3.289, 8.769, 6.657], [4.272, 9.977, 7.175], [6.561, 8.39, 9.961], [0.779, 0.909, 12.43], [7.721, 5.214, 15.422], [1.027, 1.058, 6.037], [5.842, 3.015, 9.365], [3.034, 5.487, 8.223], [4.92, 2.054, 10.266], [7.544, 6.204, 6.946], [9.321, 7.418, 11.078], [8.376, 9.32, 8.186], [4.949, 1.316, 11.726], [7.652, 2.406, 13.036], [3.107, 3.1, 7.332], [0.102, 6.146, 7.167], [7.594, 2.522, 5.773], [7.888, 10.376, 5.906], [8.679, 1.337, 12.336], [9.104, 5.886, 6.639], [1.35, 9.315, 8.368], [1.985, 1.636, 11.655], [9.729, 0.153, 10.228], [0.85, 5.729, 11.146], [2.081, 4.222, 7.867], [1.308, 1.248, 7.643], [0.946, 4.78, 6.86], [2.177, 1.953, 5.259], [1.573, 3.205, 11.789], [8.712, 1.345, 7.966], [6.589, 9.642, 10.938], [7.343, 9.203, 6.906], [6.665, 4.953, 6.365], [6.11, 1.943, 12.672], [1.139, 9.95, 5.779], [5.205, 10.226, 11.511], [3.992, 5.473, 9.499], [8.544, 0.18, 9.09], [5.803, 9.532, 7.298], [6.145, 2.661, 7.836], [0.892, 7.412, 6.518], [7.179, 6.339, 8.524], [7.889, 3.921, 12.469], [1.421, 3.816, 9.295], [9.86, 0.341, 11.873], [2.012, 0.276, 8.754], [4.918, 3.121, 5.521], [3.246, 4.999, 10.848], [10.025, 1.533, 5.677], [1.919, 0.992, 10.175], [8.825, 8.228, 12.417], [5.15, 4.438, 9.213], [3.613, 2.255, 6.032], [4.715, 6.879, 9.658], [7.474, 9.094, 12.162], [1.51, 8.686, 23.873], [8.516, 7.015, 25.003], [-0.223, 4.578, 23.395], [8.822, 3.595, 20.058], [8.539, 1.639, 22.808], [3.452, -0.822, 20.665], [8.526, 3.589, 23.9], [3.14, 3.38, 20.129], [4.959, 6.756, 21.074], [6.767, 5.77, 25.131], [1.195, 8.751, 16.948], [6.684, 0.183, 22.603], [5.015, 0.623, 24.577], [4.276, 5.087, 17.204], [4.18, 6.575, 19.19], [1.436, 2.45, 20.644], [4.828, 0.747, 20.86], [9.435, 3.466, 17.26], [3.258, -0.713, 24.41], [6.759, -0.713, 24.422], [5.014, 7.023, 24.996], [5.048, 4.237, 19.828], [3.148, 0.182, 22.579], [8.546, 0.628, 20.948], [-0.419, 8.986, 18.878], [3.269, 8.209, 25.713], [8.074, 8.489, 20.91], [8.517, 0.619, 24.593], [9.876, 9.574, 20.899], [2.618, 6.068, 17.922], [1.188, -0.219, 18.415], [3.277, 4.582, 23.393], [1.372, -0.439, 20.472], [1.516, 0.623, 24.575], [3.096, 5.148, 21.371], [1.506, 6.116, 23.196], [6.878, 3.336, 20.087], [1.499, 7.137, 19.223], [9.441, 6.408, 19.03], [3.127, 7.787, 21.448], [1.495, 1.745, 22.702], [5.027, 3.595, 23.89], [5.336, 8.7, 20.76], [-0.244, -0.715, 24.42], [5.008, 6.115, 23.191], [3.267, 5.768, 25.134], [3.184, -0.786, 18.681], [-0.238, 8.205, 25.722], [0.874, 6.136, 16.894], [7.676, 3.319, 16.419], [6.756, 8.208, 25.722], [6.9, 4.337, 18.09], [1.526, 3.593, 23.892], [-0.233, 5.764, 25.14], [7.318, 1.282, 16.721], [6.782, 4.579, 23.393], [-0.28, 2.634, 22.526], [0.114, 1.412, 18.54], [6.684, 1.583, 19.417], [5.016, 8.688, 23.861], [6.715, -0.203, 20.409], [-0.139, 7.755, 21.572], [-0.047, 3.268, 19.045], [8.593, 6.544, 21.015], [5.014, 1.577, 22.782], [1.513, 7.018, 25.002], [7.194, 9.547, 18.475], [6.584, 6.612, 19.597], [-0.147, 0.153, 22.611], [8.52, 6.112, 23.195], [8.51, 8.682, 23.876], [1.444, 6.594, 21.179], [3.36, 6.043, 14.333], [5.975, 6.827, 14.094], [7.065, 8.886, 15.488], [8.64, 7.308, 13.717], [3.94, 1.896, 16.659], [6.894, 5.301, 21.509], [4.526, 0.074, 16.274], [3.036, 9.321, 16.284], [1.826, 4.39, 18.909], [2.817, 9.123, 14.599], [7.692, 10.04, 16.817], [-0.154, 5.236, 21.423], [5.462, 2.761, 16.337], [6.754, 2.694, 22.148], [6.347, 6.799, 16.876], [9.4, 10.114, 16.622], [0.275, 1.814, 15.26], [5.71, 5.757, 18.196], [-0.175, 7.383, 17.777], [7.344, 6.952, 15.112], [8.043, 2.526, 14.571], [2.159, 0.53, 16.702], [9.05, 7.451, 16.527], [3.38, 2.726, 22.211], [2.901, 2.777, 15.566], [3.538, 2.263, 18.385], [3.481, 7.617, 16.726]]}, "run_times": ["melt and quench of 2 cells with the learned potential PET-MAD, 64 runs (171 atoms): 2,789 to 5,677 s each on 4 vCPUs (AMD EPYC, Intel Xeon).", "r²SCAN relaxation, 128 runs (171 atoms): 146 to 1,477 s each on 16 vCPUs (AMD EPYC, Intel Xeon).", "HSE06 single point, 4 runs (171 atoms): 483 to 1,180 s each on 16 vCPUs (AMD EPYC, Intel Xeon)."]}